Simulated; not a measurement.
{"formula": "HfZrO4", "space_group": "P2_1", "property": "a dopant's or impurity's charge states, levels and formation energy", "of": {"defect": "Si on Zr's site"}, "series": ["Guests on Zr's site in HfZrO4 (P2_1)", "Si on Zr's site in different crystals"], "results": {"r²SCAN": {"method": {"name": "r²SCAN supercell at one k-point, searched from several starting structures in PBEsol, corrected for its size, and set against HSE06's band edges, with the energies of the states that are stable or nearly so from a larger supercell of 192 atoms", "program": "VASP 6.6.1 for the supercells and the alignment of the band edges, and our DFT code for the host's permittivities, gap in HSE06 and competing phases, with our own scripts for the search, the relaxations and the size correction", "known_error": "As it's run here, against 16 measured levels of s and p elements on a site (12 in Si or Ge), this method was 0.09 eV off on average, or 7% of the gap (34% at worst), where guessing mid-gap is 31% off. That passed our mark. It gave no value for 2 more. The tests of the method as it's run here weren't blind: the calculation, and our rules for which values count, were refined after results on those cases had been seen, though nothing was fitted to them. Formation energies were checked only for 8 interstitial 3d metals in Si, and were 0.43 eV (16%) from measured ones on average, and mostly too low.", "formation_energies": "They are VASP's, all lowered by 0.04 eV, which is our DFT code's difference from it on single points at a charge of 0, each with its own elements. That is because VASP's PAW files here are lighter."}, "values": {"host_band_gap_in_HSE06_eV": 5.71, "stable_charges": [0, -1, -2], "further_charges_may_be_stable": true, "transition_levels": [{"charges": "0/-1", "above_valence_band_eV": 4.79, "below_conduction_band_eV": 0.92}, {"charges": "-1/-2", "above_valence_band_eV": 4.96, "below_conduction_band_eV": 0.75}], "formation_energy_with_fermi_level_at_valence_band_top_eV": {"0": 2.71, "-1": 7.5, "-2": 12.45}, "formation_energy_with_fermi_level_in_mid_gap_eV": 2.71, "growth_for_these_energies": {"favours_the_defect": "most", "chemical_potentials_from_elements_at_0_K_eV": {"Si": -7.11, "Zr": -9.04}, "in_equilibrium_with": ["the phases into which the crystal would decompose, in its place", "solid ZrSiO₄ from the Materials Project", "solid ZrO₂ from the Materials Project"]}, "unpaired_electrons": {"0": 0, "-1": 1, "-2": 0}}, "bader_charges": {"method": "Bader's partition of r²SCAN's density in our DFT code, on VASP's structures and spins, in units of e. They are usually much smaller than formal charges.", "by_the_cell's_charge": {"+2": {"guest": 3.29, "atom_that_it_replaces": 2.69, "nearest_neighbours": [{"element": "O", "count": 4, "mean_charge": -1.54, "in_the_perfect_crystal": -1.35}]}, "0": {"guest": 3.28, "atom_that_it_replaces": 2.69, "nearest_neighbours": [{"element": "O", "count": 5, "mean_charge": -1.48, "in_the_perfect_crystal": -1.35}]}, "−1": {"guest": 2.5, "atom_that_it_replaces": 2.69, "nearest_neighbours": [{"element": "O", "count": 3, "mean_charge": -1.54, "in_the_perfect_crystal": -1.35}]}, "−2": {"guest": 1.84, "atom_that_it_replaces": 2.69, "nearest_neighbours": [{"element": "O", "count": 3, "mean_charge": -1.5, "in_the_perfect_crystal": -1.35}]}}}, "second_code": {"method": "Our DFT code repeated the stable states in r²SCAN as single points on VASP's structures and spins, with its own PAW files and its own energies of the elements. It then searched each for a lower electronic state, with the spin free and the atoms held. The structures, the band edges, any change in a larger supercell and any hydrogen-like estimate are taken from the first calculation, so those aren't checked.", "levels_above_valence_band": {"(0/−1)": {"VASP_eV": 4.79, "dft_eV": 4.8, "difference_as_percent_of_the_gap": 0.3}, "(−1/−2)": {"VASP_eV": 4.96, "dft_eV": 5.02, "difference_as_percent_of_the_gap": 1.1}}, "formation_energy_from_the_elements_in_mid_gap": {"VASP_eV": 4.68, "dft_eV": 4.65, "difference_as_percent": -0.8}, "search_by_charge": {"+2": "It found no state more than 0.05 eV lower.", "0": "It found no state more than 0.05 eV lower.", "−1": "It found no state more than 0.05 eV lower.", "−2": "It found no state more than 0.05 eV lower."}}, "g0w0": {"method": "Our DFT code ran G₀W₀ from r²SCAN, without spin–orbit coupling, on the host's own cell, with a k-mesh of 3×3×3, and on the defect's closed shells, with the supercell's 96 sites and one k-point. A closed shell's quasiparticle gives the level with the atoms held, and our own code corrects that for the cell's size, taking its charge as a point. VASP's energy of the relaxation that follows is added where an electron leaves, and subtracted where one arrives. A level that takes several electrons at once is the mean of its steps. These levels weren't converged in the cell's size or checked against measurements, and a d or f level can depend strongly on the functional from which G₀W₀ starts.", "host's_gap_eV": 6.01, "levels": {"(−1/−2)": {"r²SCAN's_level_as_percent_of_HSE06's_gap": 87, "G₀W₀'s_level_above_its_valence_band_eV": 5.08, "as_percent_of_its_gap": 85, "steps": [{"from_charge": -2, "to_charge": -1, "G₀W₀'s_level_with_the_atoms_held_eV": 3.83, "r²SCAN's_relaxation_energy_eV": 1.28, "change_in_a_larger_supercell_eV": -0.03}]}}}}, "HSE06": {"method": {"name": "HSE06 supercell at one k-point, with the atoms relaxed from where r²SCAN left them after a search in PBEsol, and corrected for its size, with r²SCAN's changes of energy in a larger supercell of 192 atoms", "program": "Our DFT code, after the semilocal runs in VASP 6.6.1, with our own scripts for the search, the relaxations and the size correction", "known_error": "As it's run here, against 18 measured levels of s and p elements on a site (13 in Si or Ge), this method was 0.08 eV off on average, or 9% of the gap (36% at worst), and mostly too high, where guessing mid-gap is 32% off. That passed our mark. The tests of the method as it's run here weren't blind: the calculation, and our rules for which values count, were refined after results on those cases had been seen, though nothing was fitted to them."}, "values": {"host_band_gap_eV": 5.74, "stable_charges": null, "transition_levels": [{"charges": "+2/0", "above_valence_band_eV": null, "below_conduction_band_eV": null}, {"charges": "0/-1", "above_valence_band_eV": 4.94, "below_conduction_band_eV": 0.79}, {"charges": "-1/-2", "above_valence_band_eV": 4.96, "below_conduction_band_eV": 0.78}]}}, "DD-RSH-CAM": {"method": {"name": "DD-RSH-CAM supercell at one k-point, with the atoms relaxed from where r²SCAN left them after a search in PBEsol, and corrected for its size, with r²SCAN's changes of energy in a larger supercell of 192 atoms", "program": "Our DFT code, after the semilocal runs in VASP 6.6.1, with our own scripts for the search, the relaxations and the size correction", "known_error": "As it's run here, against 16 measured levels of s and p elements on a site (13 in Si or Ge), this method was 0.10 eV off on average, or 10% of the gap (42% at worst), and mostly too high, where guessing mid-gap is 31% off. That passed our mark. It gave no value for 2 more. The tests of the method as it's run here weren't blind: the calculation, and our rules for which values count, were refined after results on those cases had been seen, though nothing was fitted to them."}, "values": {"host_band_gap_eV": 6.72, "stable_charges": null, "transition_levels": [{"charges": "+2/0", "above_valence_band_eV": null, "below_conduction_band_eV": null}, {"charges": "0/-1", "above_valence_band_eV": 5.55, "below_conduction_band_eV": 1.17}, {"charges": "-1/-2", "above_valence_band_eV": 5.63, "below_conduction_band_eV": 1.09}]}}}, "agreement": "This defect has no settled list of stable charges in HSE06 or DD-RSH-CAM, so the functionals aren't compared on those, or on whether it has donor or acceptor levels. Of the levels that can be compared, (0/−1) differs most: r²SCAN, HSE06 and DD-RSH-CAM put it 84%, 86% and 83% of the way up their gaps, and differ by 3% of the gap. Levels that aren't settled in HSE06 and DD-RSH-CAM are left out of this comparison, and may differ more. These results aren't independent: the hybrids start from r²SCAN's structures and spins, or from each other's, and try no other charge, and r²SCAN takes HSE06's band edges.", "formation_energy_from_the_elements_in_mid_gap": {"about": "The guest comes from its element at 0 K, and any atom that it replaces returns to its own, so no compound limits their chemical potentials. The Fermi level is in the middle of HSE06's gap, and each method has its own lowest charge there. The elements have r²SCAN's structures and magnetic orders in each method, but for weak moments and moves worth under 0.05 eV, and any change that r²SCAN found in a larger supercell is added in each. Unless it's noted otherwise, the r²SCAN and rev-vdW-DF2 values are VASP's, shifted by our DFT code's difference from it on single points in r²SCAN. The HSE06 value comes from the same code and supercells as its levels, with no dispersion forces. The rev-vdW-DF2 value comes from single points in VASP on r²SCAN's structures and spins, at each charge within 0.5 eV of the lowest in r²SCAN. HSE06's and rev-vdW-DF2's formation energies haven't been checked against measurements. HSE06's value rests on elemental Zr, and a hybrid is poorly suited to a metal with partly filled d bands.", "r²SCAN": {"program": "VASP, shifted towards our DFT code", "charge": 0, "energy_eV": 4.65}, "HSE06": {"program": "our DFT code", "charge": 0, "energy_eV": 4.57, "by_charge_with_fermi_level_at_valence_band_top_eV": {"0": 4.57, "−1": 9.51, "−2": 14.47}}, "rev-vdW-DF2": {"program": "VASP, shifted towards our DFT code", "charge": 0, "energy_eV": 4.42}, "agreement": {"on_the_sign": "they agree", "spread_eV": 0.23, "spread_as_percent_of_the_mean_size": 5}}, "explaining_quantities": {"about": "These are for the first supercell, and the charges that came out stable, except those whose energy is only an estimate. Each functional relaxes from the last one's structure, and stops once it's predicted to gain under 8 meV more (16 in r²SCAN, after its first step), so distances may be a few hundredths of an Å off its own minimum, or still the last one's. One k-point can split bonds that should be equal, by as much as 6% for a soft centre in a narrow gap, and so a splitting of that size doesn't show a real distortion. A guest's move off its site may be false too. Orbitals are Kohn–Sham ones at the supercell's one k-point, which misses the band edges, and count from that functional's own valence-band top with no correction for the cell's charge, so they aren't transition levels. The nearest atoms needn't all be bonded.", "host_band_edges_on_r²SCAN's_structure_with_the_mean_potentials_aligned": {"r²SCAN": {"valence_band_top_eV": 0.0, "conduction_band_bottom_eV": 4.57}, "HSE06": {"valence_band_top_eV": -0.73, "conduction_band_bottom_eV": 4.98}}, "host_static_permittivity_in_r²SCAN_principal_values": [20.5, 24.6, 25.8], "r²SCAN": {"moments_and_shares": "within VASP's atomic spheres", "nearest_atoms_of_the_replaced_atom_Å": {"O": [2.04, 2.14, 2.14, 2.15, 2.17, 2.27, 2.27]}, "by_charge": {"+2": {"is_settled": false, "nearest_atoms_Å": {"O": [1.68, 1.7, 1.7, 1.71, 2.59, 2.59, 2.94]}, "guest_off_its_site_Å": 0.24, "largest_move_of_a_host_atom_Å": 0.96, "the_cell's_moment_μB": 0, "highest_filled_orbital": {"eV": -0.02, "percent_on_the_guest": 0}, "lowest_empty_orbital": {"eV": 3.54, "percent_on_the_guest": 0}}, "0": {"nearest_atoms_Å": {"O": [1.74, 1.78, 1.79, 1.87, 1.87, 2.25, 3.0]}, "guest_off_its_site_Å": 0.26, "largest_move_of_a_host_atom_Å": 0.6, "the_cell's_moment_μB": 0, "highest_filled_orbital": {"eV": -0.03, "percent_on_the_guest": 0}, "lowest_empty_orbital": {"eV": 4.63, "percent_on_the_guest": 0}}, "-1": {"nearest_atoms_Å": {"O": [1.69, 1.71, 1.74, 2.51, 2.57, 2.77, 2.97]}, "guest_off_its_site_Å": 0.58, "largest_move_of_a_host_atom_Å": 0.28, "the_cell's_moment_μB": 1, "moment_on_the_guest_μB": 0.35, "highest_filled_orbital": {"eV": 2.67, "percent_on_the_guest": 42}, "lowest_empty_orbital": {"eV": 4.58, "percent_on_the_guest": 9}}, "-2": {"nearest_atoms_Å": {"O": [1.76, 1.85, 1.86, 2.65, 2.66, 2.81, 2.93]}, "guest_off_its_site_Å": 0.49, "largest_move_of_a_host_atom_Å": 0.41, "the_cell's_moment_μB": 0, "highest_filled_orbital": {"eV": 3.3, "percent_on_the_guest": 45}, "lowest_empty_orbital": {"eV": 4.64, "percent_on_the_guest": 0}}}}, "HSE06": {"moments_and_shares": "Hirshfeld's and Voronoi's, in our DFT code", "nearest_atoms_of_the_replaced_atom_Å": {"O": [2.04, 2.13, 2.14, 2.15, 2.16, 2.25, 2.26]}, "by_charge": {"+2": {"is_settled": false, "nearest_atoms_Å": {"O": [1.67, 1.69, 1.69, 1.7, 2.61, 2.65, 2.94]}, "guest_off_its_site_Å": 0.24, "largest_move_of_a_host_atom_Å": 1.03, "the_cell's_moment_μB": 0, "highest_filled_orbital": {"eV": -0.03, "percent_on_the_guest": 0}, "lowest_empty_orbital": {"eV": 5.5, "percent_on_the_guest": 0}}, "0": {"is_settled": false, "nearest_atoms_Å": {"O": [1.73, 1.78, 1.79, 1.86, 1.86, 2.25, 3.01]}, "guest_off_its_site_Å": 0.26, "largest_move_of_a_host_atom_Å": 0.6, "the_cell's_moment_μB": 0, "highest_filled_orbital": {"eV": -0.04, "percent_on_the_guest": 0}, "lowest_empty_orbital": {"eV": 5.82, "percent_on_the_guest": 0}}, "-1": {"is_settled": false, "nearest_atoms_Å": {"O": [1.68, 1.7, 1.72, 2.52, 2.59, 2.78, 2.99]}, "guest_off_its_site_Å": 0.6, "largest_move_of_a_host_atom_Å": 0.3, "the_cell's_moment_μB": 1, "moment_on_the_guest_μB": 0.54, "highest_filled_orbital": {"eV": 3.15, "percent_on_the_guest": 48}, "lowest_empty_orbital": {"eV": 5.71, "percent_on_the_guest": 21}}, "-2": {"is_settled": false, "nearest_atoms_Å": {"O": [1.75, 1.84, 1.84, 2.66, 2.68, 2.83, 2.95]}, "guest_off_its_site_Å": 0.5, "largest_move_of_a_host_atom_Å": 0.42, "the_cell's_moment_μB": 0, "highest_filled_orbital": {"eV": 3.73, "percent_on_the_guest": 50}, "lowest_empty_orbital": {"eV": 5.83, "percent_on_the_guest": 0}}}}, "DD-RSH-CAM": {"moments_and_shares": "Hirshfeld's and Voronoi's, in our DFT code", "nearest_atoms_of_the_replaced_atom_Å": {"O": [2.03, 2.12, 2.12, 2.13, 2.16, 2.25, 2.29]}, "by_charge": {"+2": {"is_settled": false, "nearest_atoms_Å": {"O": [1.66, 1.68, 1.68, 1.68, 2.64, 2.69, 2.93]}, "guest_off_its_site_Å": 0.23, "largest_move_of_a_host_atom_Å": 1.07, "the_cell's_moment_μB": 0, "highest_filled_orbital": {"eV": -0.02, "percent_on_the_guest": 0}, "lowest_empty_orbital": {"eV": 6.6, "percent_on_the_guest": 0}}, "0": {"is_settled": false, "nearest_atoms_Å": {"O": [1.71, 1.76, 1.77, 1.84, 1.86, 2.31, 3.04]}, "guest_off_its_site_Å": 0.26, "largest_move_of_a_host_atom_Å": 0.6, "the_cell's_moment_μB": 0, "highest_filled_orbital": {"eV": -0.04, "percent_on_the_guest": 0}, "lowest_empty_orbital": {"eV": 6.83, "percent_on_the_guest": 0}}, "-1": {"is_settled": false, "nearest_atoms_Å": {"O": [1.65, 1.67, 1.69, 2.62, 2.73, 2.82, 3.07]}, "guest_off_its_site_Å": 0.67, "largest_move_of_a_host_atom_Å": 0.33, "the_cell's_moment_μB": 1, "moment_on_the_guest_μB": 0.56, "highest_filled_orbital": {"eV": 3.29, "percent_on_the_guest": 51}, "lowest_empty_orbital": {"eV": 6.7, "percent_on_the_guest": 22}}, "-2": {"is_settled": false, "nearest_atoms_Å": {"O": [1.74, 1.81, 1.83, 2.71, 2.75, 2.86, 3.01]}, "guest_off_its_site_Å": 0.53, "largest_move_of_a_host_atom_Å": 0.46, "the_cell's_moment_μB": 0, "highest_filled_orbital": {"eV": 4.02, "percent_on_the_guest": 52}, "lowest_empty_orbital": {"eV": 6.82, "percent_on_the_guest": 0}}}}}, "structure": {"host": {"relaxed_in": "r²SCAN", "relaxed_by": "our DFT code", "cell": {"a": 5.051, "b": 5.078, "c": 5.266, "beta": 90.03}, "sites": [["Hf", "2a", 0.2324, 0, 0.032], ["Zr", "2a", 0.234, 0.501, 0.4687], ["O", "2a", 0.0368, 0.2497, 0.7328], ["O", "2a", 0.0386, 0.7501, 0.7708], ["O", "2a", 0.428, 0.1385, 0.3663], ["O", "2a", 0.4337, 0.6431, 0.1328]], "starting_structure": "an ordered model of a disordered alloy, made by putting other elements into a structure from the Materials Project or the Crystallography Open Database and relaxing it with the learned potential PET-OMat"}, "defect_in_r²SCAN": {"supercell_vectors_Å": [[-0.005, 0.0, 10.532], [10.099, 0.0, 5.265], [-0.002, 10.155, 5.266]], "the_16_nearest_atoms_from_the_guest_by_charge_Å": {"+2, not settled": [["O", 1.28, 0.81, 0.73], ["O", -0.83, 1.16, -0.94], ["O", -1.01, -0.94, 1.0], ["O", 0.87, -1.22, -0.83], ["O", -1.31, 1.49, 1.66], ["O", -1.63, -1.27, -1.57], ["O", 1.52, -1.69, 1.86], ["O", 1.03, 0.95, -2.89], ["Zr", -2.47, -2.37, 0.07], ["Hf", -0.15, -2.39, -2.5], ["Hf", 2.5, 0.07, 2.46], ["Zr", 2.53, -2.46, 0.11], ["Hf", -2.54, 0.11, 2.47], ["Zr", -2.44, 2.57, 0.2], ["O", 0.9, 3.38, -0.8], ["O", -3.47, 0.78, 0.68]], "0": [["O", 1.24, 0.73, 0.98], ["O", 0.77, -1.56, -0.38], ["O", -1.17, 1.28, -0.47], ["O", 0.82, 0.7, -1.53], ["O", -1.06, -0.86, 1.28], ["O", -1.52, -1.13, -1.22], ["O", -1.46, 1.59, 2.09], ["O", 1.51, -1.74, 2.23], ["Hf", -0.19, -2.41, -2.18], ["Hf", -0.17, 2.55, -2.03], ["Zr", -2.47, -2.3, 0.42], ["Zr", 2.48, -2.46, 0.44], ["O", 0.83, 3.41, -0.38], ["Hf", 2.52, 0.08, -2.48], ["Zr", 2.46, 2.63, 0.49], ["Zr", -2.51, 2.58, 0.53]], "-1": [["O", 1.19, 0.68, 0.99], ["O", 0.5, -1.6, -0.33], ["O", 0.46, 0.76, -1.49], ["O", -1.92, -1.18, -1.09], ["O", -1.53, -1.17, 1.7], ["O", -2.08, 1.5, -1.03], ["O", -1.68, 1.5, 1.93], ["O", 1.17, -1.75, 2.32], ["Hf", -0.58, -2.41, -2.1], ["Hf", 2.2, 0.09, -2.46], ["Zr", 2.21, -2.45, 0.57], ["O", 0.43, 3.34, -0.34], ["Hf", -0.61, 2.65, -2.06], ["Zr", 2.15, 2.66, 0.52], ["O", 3.15, -1.17, -1.07], ["O", 3.14, 1.37, -0.87]], "-2": [["O", 1.41, 0.58, 0.88], ["O", 0.57, -1.7, -0.45], ["O", 0.56, 0.72, -1.62], ["O", -1.95, -1.35, -1.18], ["O", -1.55, -1.35, 1.69], ["O", -2.11, 1.44, -1.18], ["O", -1.69, 1.42, 1.93], ["O", 1.21, -1.84, 2.23], ["O", 0.51, 3.24, -0.4], ["Hf", -0.52, -2.5, -2.13], ["Hf", -0.54, 2.51, -2.13], ["Hf", 2.25, -0.01, -2.52], ["Zr", 2.22, 2.54, 0.44], ["Zr", 2.22, -2.54, 0.48], ["Hf", 2.22, -0.02, 2.75], ["O", 3.23, 1.27, -0.96]]}}}, "notes": {"on all the methods": ["Charges from +2 to −2 were calculated, in a supercell of 96 atoms whose images lie 10.5 Å apart. There, at one mean-value k-point, away from Γ, VASP relaxed 107 defect structures with PBEsol, and then, with r²SCAN, the best at each charge that the defect held. A relaxation stops, often at its first step in the second functional, once it is predicted to gain under 4 meV more in the first or 8 meV in the second (16 after its first step), and that gain is counted. One that runs out of steps may have up to 50 meV left. The size correction (after Kumagai and Oba) uses a static permittivity of 20 to 26 by axis. Of the structures in PBEsol, 52 began from random distortions, at charges of +2, +1, 0, −1 and −2, and eight of these came to no usable end. Where PBEsol left other forms near the best there, the lowest few were relaxed in r²SCAN too. Last, eleven in PBEsol began from the best structure of a nearby charge. That stage found no clearly lower state that is counted. Since the first supercell's size can decide between close structures, one more of them, at a charge of 0, was relaxed in r²SCAN in a larger one too. No clearly lower state came of that.", "An electron that might trap itself beside it wasn't sought.", "This Si has no valence electron left to give once the defect's charge is 0, so at +2 the further holes are on the host's atoms.", "Only the nearest neighbours are listed, so longer bonds may be left out.", "Every value leaves out spin–orbit coupling, which in r²SCAN narrows the host's gap by 0.03 eV (1%).", "The host was relaxed with its symmetry kept. On a coarser k-mesh that both codes took, VASP's gap with the supercell's PAW files differs from our DFT code's in HSE06 by −0.027 eV (−0.5%), and in DD-RSH-CAM by −0.045 eV (−0.7%). The conduction-band bottom is set by our DFT code's gap, so depths below it from VASP's cells would change by as much against VASP's own.", "DD-RSH-CAM's share of exact exchange comes from the electronic permittivity in r²SCAN, and wasn't made self-consistent. Fitted to the screening in the random-phase approximation on r²SCAN's bands, its inverse range is 1.51 Å⁻¹.", "The search can still miss a lower structure. In 91 settled defects of a random sample, twelve further random starting structures at each charge that they held lowered the least energy at some Fermi level by over 0.1 eV in 11, in r²SCAN's first supercell. The median of those falls was 0.4 eV (17% of the gap), and the largest 1.9 eV. Counting unstable charges too, 27 of 424 states fell by over 0.1 eV. This record's values include no such further random structures.", "To scale any error here, 0.1 eV is 1.8% of this crystal's gap in HSE06. The tests and other runs of ours that the methods' notes cite mostly used earlier builds of the programs."], "on r²SCAN": ["Aligned by the mean electrostatic potential, HSE06's valence-band top lies 0.73 eV below r²SCAN's, and its conduction-band bottom 0.41 eV above r²SCAN's, whose gap is 4.57 eV with the supercell's settings. Unless it is said below, a deep level stays put while those edges move, so its depth changes by that edge's shift.", "With r²SCAN, VASP also relaxed the states that are stable or nearly so in a larger supercell, of 192 atoms whose images lie 14.3 Å apart, and corrected them likewise. That changed their energies by +0.07 eV at +2, +0.04 eV at +1, +0.05 eV at 0, −0.02 eV at −1 and −0.04 eV at −2. The results include those changes, while the structures and the relaxation that follows a capture are the first cell's. Any other charge takes the change of the nearest one that was repeated. Counting from the valence-band top, the first cell alone gave (+2/0) at 1.11 eV; (0/−1) at 4.86 eV; (−1/−2) at 4.98 eV. Not all of that is settled.", "At a charge of 0, it has 6 O at 1.74 to 2.25 Å, where Zr had 7 O at 2.04 to 2.26 Å (of which 1 O is now 3.00 Å away), and lies 0.3 Å off the site. At a charge of −1, with one unpaired electron and 54% of the atoms' spin on one Si, it has 3 O at 1.69 to 1.74 Å, where Zr had 7 O at 2.04 to 2.26 Å (of which 4 O are now 2.51 to 2.97 Å away), and lies 0.6 Å off the site. At a charge of +2, it has 4 O at 1.68 to 1.71 Å, where Zr had 7 O at 2.04 to 2.26 Å (of which 3 O are now 2.59 to 3.21 Å away), and 2 O atoms have moved 0.8 to 1.0 Å off their sites, and two O have formed a bond of 1.50 Å. At a charge of −2, it has 3 O at 1.76 to 1.86 Å, where Zr had 7 O at 2.04 to 2.26 Å (of which 4 O are now 2.65 to 2.93 Å away), and lies 0.5 Å off the site.", "These energies put the crystal 19 meV per atom above its competing phases of other formulas, which is within the functional's error, so it is taken as level with them, which narrows the chemical potentials' range or fixes them.", "The following capture's numbers are only for information, and aren't settled, since the energy of one of its two charges isn't. At a charge of +2 the defect can capture an electron from the conduction-band bottom, which frees 4.52 eV. The atoms then move, by 8.2 amu^½ Å in mass-weighted distance, and give 3.48 eV to phonons, so the emission peaks at 1.04 eV. Of that relaxation, 0.28 eV is the correction for the cell's size, mostly for the ions' polarisation beyond it. The motion and its forces are only those within the cell. By the forces that set off that motion, the phonons' mean energy is 71 meV, and so the Huang–Rhys factor is 49. That makes the band 1.17 eV wide at half its height in the cold, and 1.25 eV at 300 K. The two states' parabolas cross 0.08 eV up, which is the classical barrier to capture without light. Any error in HSE06's gap passes into these energies. This capture is at the level (+2/+1), 1.19 eV above the valence-band top and 4.52 eV below the conduction-band bottom. That isn't among the levels above, since the state at a charge of +1 misses being stable by 0.09 eV where it comes nearest. In that state, with one unpaired electron and 84% of the atoms' spin on two O, it has 6 O at 1.79 to 1.91 Å, where Zr had 7 O at 2.04 to 2.26 Å (of which 1 O is now 3.00 Å away), and lies 0.4 Å off the site.", "At a charge of +2, but for the move of the valence-band top to HSE06's, holes are bound hardly more deeply than a lone one is in the perfect crystal, if at all. So that charge isn't counted. But it may be real, since it has a new bond between the host's own O atoms, which in r²SCAN came out 1.18 eV lower than the lowest that we found in the perfect crystal. Whether a charge more positive than 0 is stable isn't known, since that turns on an energy that this method can't give.", "These numbers aren't settled, and are only for information. With the Fermi level at the valence-band top, the formation energy came out at 0.51 eV at a charge of +2 and 1.70 eV at +1. Counted from the valence-band top, the runs put the level (+2/0) at 1.10 eV.", "O₂ is taken as no richer than at 1000 K and 1 bar, and all else is at 0 K.", "The charge −1 is stable by only 0.08 eV, which is within this method's error, so it may not be stable at all. HSE06 often makes so wide a gap too narrow, by a few tenths of an eV or, in the widest, by over 2 eV, so levels may lie further from one edge or both than is given, and one just inside the true gap may be missed. The edges' error also passes into the formation energies of charged states, and of those with a shallow or localised carrier.", "The chemical potentials rest on energies at 0 K in r²SCAN, by our DFT code, of the elements, the host and any competing phases, each relaxed within its symmetry and searched for lower magnetic states in small cells. Those phases were picked from lists of known and predicted crystals by earlier calculations and learned potentials' estimates, so one may have been missed. Unmeasured cells that seem to be only the host with a little of the guest weren't counted.", "The formation energy depends only on the difference between the two chemical potentials, and other pairs may give the same.", "Between the charges +2 and 0 this Si's Bader charge changes by only 0.01 e, so the carriers that make that difference probably lie mostly on the host's atoms."], "on HSE06": ["Our DFT code then relaxed the perfect cell and five of the defect's structures in HSE06, on the same lattice. The perfect cell's atoms moved by up to 0.02 Å, which gained 0.13 eV, and the defect's structures were given the same moves beforehand. The valence-band top and the gap of 5.74 eV are HSE06's by our DFT code for the crystal's own cell, whose atoms were relaxed likewise, but on a k-mesh and with its symmetry kept. That widened the gap by 0.03 eV.", "The study in r²SCAN has these doubts. At a charge of +2, but for the move of the valence-band top to HSE06's, holes are bound hardly more deeply than a lone one is in the perfect crystal, if at all. So that charge isn't counted. But it may be real, since it has a new bond between the host's own O atoms, which in r²SCAN came out 1.18 eV lower than the lowest that we found in the perfect crystal. Whether a charge more positive than 0 is stable isn't known, since that turns on an energy that this method can't give. The hybrid started only from its structures, so a level beside a charge of +2 isn't settled here either.", "At each structure's end our DFT code searched for a lower electronic state, with the net spin free. The atoms were held in that search, so it can miss a state that is lower only once they have moved. For the states that count it found none more than 0.03 eV lower.", "With r²SCAN, VASP also relaxed the states that are stable or nearly so in a larger supercell, of 192 atoms whose images lie 14.3 Å apart, and corrected them likewise. That changed their energies by +0.07 eV at +2, +0.04 eV at +1, +0.05 eV at 0, −0.02 eV at −1 and −0.04 eV at −2. HSE06 wasn't run in that cell, and its energies at those charges are given the same changes. Any other charge takes the change of the nearest one that was repeated.", "As the Fermi level rises through the gap, the defect's charge seems to go from +2 to 0, then −1, then −2. (+2/0) isn't settled, and came out 1.24 eV above the valence-band top and 4.50 eV below the conduction-band bottom. It takes more than one electron at once (negative U), and there the charge +1 lies 0.23 eV higher. (0/−1) lies 4.94 eV above the valence-band top and 0.79 eV below the conduction-band bottom. (−1/−2) lies 4.96 eV above the valence-band top and 0.78 eV below the conduction-band bottom.", "Counting from the valence-band top, the study from r²SCAN's energies, in HSE06's gap of 5.71 eV on r²SCAN's structure, has (+2/0) at 1.10 eV; (0/−1) at 4.79 eV; (−1/−2) at 4.96 eV. Not all of that study's levels are settled.", "At a charge of 0, it has 6 O at 1.73 to 2.25 Å, where Zr had 7 O at 2.03 to 2.26 Å (of which 1 O is now 3.01 Å away), and lies 0.3 Å off the site. At a charge of −1, with one unpaired electron and 54% of the atoms' spin on one Si, it has 3 O at 1.68 to 1.72 Å, where Zr had 7 O at 2.03 to 2.26 Å (of which 4 O are now 2.52 to 2.99 Å away), and lies 0.6 Å off the site. At a charge of +2, it has 4 O at 1.69 Å, where Zr had 7 O at 2.03 to 2.26 Å (of which 3 O are now 2.61 to 3.25 Å away), and one O atom has moved 1.0 Å away from the defect's site, and two O have formed a bond of 1.44 Å. At a charge of −2, it has 3 O at 1.75 to 1.84 Å, where Zr had 7 O at 2.03 to 2.26 Å (of which 4 O are now 2.66 to 2.95 Å away), and lies 0.5 Å off the site.", "The defect's own relaxation in HSE06 gained 0.07 eV at +2, 0.05 eV at +1, 0.01 eV at 0, 0.02 eV at −1 and 0.02 eV at −2.", "The following capture's numbers are only for information, and aren't settled, since one of its two states isn't counted as stable. At a charge of +2 the defect can capture an electron from the conduction-band bottom, which frees 4.27 eV. Its luminescence isn't settled, since with the atoms held the charge of +1 didn't stay on the defect, so these numbers are only for information. The atoms then move, by 8.8 amu^½ Å in mass-weighted distance, and give 3.97 eV to phonons, so the emission peaks at 0.30 eV. Of that relaxation, 0.27 eV is the correction for the cell's size, mostly for the ions' polarisation beyond it. The motion and its forces are only those within the cell. By the forces that set off that motion, the phonons' mean energy is 51 meV, and so the Huang–Rhys factor is 78. That makes the band 1.06 eV wide at half its height in the cold, and 1.22 eV at 300 K. The two states' parabolas cross 0.01 eV up, which is the classical barrier to capture without light. Any error in HSE06's gap passes into these energies. This capture is at the level (+2/+1), 1.46 eV above the valence-band top and 4.27 eV below the conduction-band bottom. That isn't among the levels above, since the state at a charge of +1 misses being stable by 0.23 eV where it comes nearest. In that state, with one unpaired electron and 68% of the atoms' spin on one O, it has 6 O at 1.79 to 1.88 Å, where Zr had 7 O at 2.03 to 2.26 Å (of which 1 O is now 3.03 Å away), and lies 0.4 Å off the site.", "The charge −1 is stable by only 0.01 eV, which is within this method's error, so it may not be stable at all. HSE06 often makes so wide a gap too narrow, by a few tenths of an eV or, in the widest, by over 2 eV, so levels may lie further from one edge or both than is given, and one just inside the true gap may be missed.", "At a charge of +2, some of the holes are in a bond between the host's own O atoms. In HSE06 the lowest such bond that we found in the perfect crystal, calculated likewise, has its own level (+2/0) 0.65 eV above the valence-band top."], "on DD-RSH-CAM": ["Our DFT code then relaxed the perfect cell and five of the defect's structures in DD-RSH-CAM, on the same lattice. The perfect cell's atoms moved by up to 0.06 Å, which gained 0.25 eV, and the defect's structures were given the same moves beforehand. The valence-band top and the gap of 6.72 eV are DD-RSH-CAM's by our DFT code for the crystal's own cell, whose atoms were relaxed likewise, but on a k-mesh and with its symmetry kept. That widened the gap by 0.06 eV. DD-RSH-CAM's share of exact exchange falls from 100% at short range to 20% at long range, which is the inverse of the crystal's electronic permittivity, and is half way between at 0.3 Å. Where a band edge is made of d levels whose shell isn't full, DD-RSH-CAM's gap can be far too wide: by 1 to 3 eV in the monoxides from MnO to NiO (Liu et al., 2020, J. Phys.: Condens. Matter 32, 015502). In our tests it is 0.7 eV too wide in TiO₂, whose shell is empty, and in LiCoO₂, whose cobalt has no moment, it is 6.5 eV where HSE06 gives 4.2.", "The study in r²SCAN has these doubts. At a charge of +2, but for the move of the valence-band top to HSE06's, holes are bound hardly more deeply than a lone one is in the perfect crystal, if at all. So that charge isn't counted. But it may be real, since it has a new bond between the host's own O atoms, which in r²SCAN came out 1.18 eV lower than the lowest that we found in the perfect crystal. Whether a charge more positive than 0 is stable isn't known, since that turns on an energy that this method can't give. The hybrid started only from its structures, so a level beside a charge of +2 isn't settled here either.", "At each structure's end our DFT code searched for a lower electronic state, with the net spin free. The atoms were held in that search, so it can miss a state that is lower only once they have moved. For the states that count it found none more than 0.03 eV lower.", "With r²SCAN, VASP also relaxed the states that are stable or nearly so in a larger supercell, of 192 atoms whose images lie 14.3 Å apart, and corrected them likewise. That changed their energies by +0.07 eV at +2, +0.04 eV at +1, +0.05 eV at 0, −0.02 eV at −1 and −0.04 eV at −2. DD-RSH-CAM wasn't run in that cell, and its energies at those charges are given the same changes. Any other charge takes the change of the nearest one that was repeated.", "As the Fermi level rises through the gap, the defect's charge seems to go from +2 to 0, then −1, then −2. (+2/0) isn't settled, and came out 1.97 eV above the valence-band top and 4.75 eV below the conduction-band bottom. It takes more than one electron at once (negative U), and there the charge +1 lies 0.13 eV higher. (0/−1) lies 5.55 eV above the valence-band top and 1.17 eV below the conduction-band bottom. (−1/−2) lies 5.63 eV above the valence-band top and 1.09 eV below the conduction-band bottom.", "Counting from the valence-band top, the study from r²SCAN's energies, in HSE06's gap of 5.7 eV, has (+2/0) at 1.10 eV; (0/−1) at 4.79 eV; (−1/−2) at 4.96 eV. That puts (+2/0) 4.61 eV, (0/−1) 0.92 eV and (−1/−2) 0.75 eV below HSE06's conduction-band bottom. Not all of that study's levels are settled.", "At a charge of 0, it has 6 O at 1.71 to 2.31 Å, where Zr had 7 O at 2.03 to 2.29 Å (of which 1 O is now 3.04 Å away), and lies 0.3 Å off the site. At a charge of −1, with one unpaired electron and 56% of the atoms' spin on one Si, it has 3 O at 1.65 to 1.69 Å, where Zr had 7 O at 2.03 to 2.29 Å (of which 4 O are now 2.62 to 3.07 Å away), and lies 0.7 Å off the site. At a charge of +2, it has 4 O at 1.68 Å, where Zr had 7 O at 2.03 to 2.29 Å (of which 3 O are now 2.64 to 3.27 Å away), and one O atom has moved 1.1 Å away from the defect's site, and two O have formed a bond of 1.43 Å. At a charge of −2, it has 3 O at 1.74 to 1.83 Å, where Zr had 7 O at 2.03 to 2.29 Å (of which 4 O are now 2.71 to 3.01 Å away), and lies 0.5 Å off the site.", "The defect's own relaxation in DD-RSH-CAM gained 0.14 eV at +2, 0.15 eV at +1, 0.06 eV at 0, 0.09 eV at −1 and 0.07 eV at −2.", "The following capture's numbers are only for information, and aren't settled, since one of its two states isn't counted as stable. At a charge of +2 the defect can capture an electron from the conduction-band bottom, which frees 4.62 eV. Its luminescence isn't settled, since with the atoms held the charge of +1 didn't stay on the defect, so these numbers are only for information. The atoms then move, by 9.2 amu^½ Å in mass-weighted distance, and give 4.15 eV to phonons, so the emission peaks at 0.47 eV. Of that relaxation, 0.27 eV is the correction for the cell's size, mostly for the ions' polarisation beyond it. The motion and its forces are only those within the cell. By the forces that set off that motion, the phonons' mean energy is 41 meV, and so the Huang–Rhys factor is 100. That makes the band 0.98 eV wide at half its height in the cold, and 1.20 eV at 300 K. The two states' parabolas cross 0.01 eV up, which is the classical barrier to capture without light. Any error in DD-RSH-CAM's gap passes into these energies. This capture is at the level (+2/+1), 2.10 eV above the valence-band top and 4.62 eV below the conduction-band bottom. That isn't among the levels above, since the state at a charge of +1 misses being stable by 0.13 eV where it comes nearest. In that state, with one unpaired electron and 79% of the atoms' spin on one O, it has 6 O at 1.78 to 1.87 Å, where Zr had 7 O at 2.03 to 2.29 Å (of which 1 O is now 3.07 Å away), and lies 0.4 Å off the site.", "The charge −1 is stable by only 0.04 eV, which is within this method's error, so it may not be stable at all.", "At a charge of +2, some of the holes are in a bond between the host's own O atoms. In DD-RSH-CAM the lowest such bond that we found in the perfect crystal, calculated likewise, has its own level (+2/0) 1.34 eV above the valence-band top."]}, "run_times": ["HSE06 single point, with a search for lower states, in our DFT code, 2 runs (96 atoms): 774 to 1,653 s each on 8 vCPUs (AMD EPYC, Intel Xeon).", "HSE06 relaxation, with a search for lower states, in our DFT code, 6 runs (96 atoms): 505 to 4,787 s each on 8 vCPUs (AMD EPYC, Intel Xeon).", "HSE06 band edges of the host in our DFT code (12 atoms): 17 s on 16 vCPUs (AMD EPYC).", "HSE06 relaxation of the host's own cell in our DFT code (12 atoms): 60 s on 8 vCPUs (Intel Xeon).", "HSE06 band edges of the host in our DFT code (12 atoms): 54 s on 8 vCPUs (Intel Xeon).", "DD-RSH-CAM single point, with a search for lower states, in our DFT code, 2 runs (96 atoms): 1,252 to 5,094 s each on 8 vCPUs (AMD EPYC, Intel Xeon).", "DD-RSH-CAM relaxation, with a search for lower states, in our DFT code, 6 runs (96 atoms): 1,147 to 8,071 s each on 8 vCPUs (AMD EPYC, Intel Xeon).", "DD-RSH-CAM band edges of the host in our DFT code (12 atoms): 31 s on 16 vCPUs (AMD EPYC).", "DD-RSH-CAM relaxation of the host's own cell in our DFT code (12 atoms): 119 s on 8 vCPUs (AMD EPYC).", "DD-RSH-CAM band edges of the host in our DFT code (12 atoms): 67 s on 8 vCPUs (AMD EPYC).", "HSE06 single point of a reference in our DFT code, 2 runs (2 atoms): 11 to 41 s each on 8 vCPUs (AMD EPYC).", "r²SCAN single point, with a search for lower states, in our DFT code, 5 runs (96 atoms): 56 to 259 s each on 8 vCPUs (AMD EPYC, Intel Xeon).", "r²SCAN single point of a reference in our DFT code, 2 runs (2 atoms): 3 to 8 s each on 8 vCPUs (AMD EPYC).", "G₀W₀ of the host in our DFT code (12 atoms): 27 s on 16 vCPUs (AMD EPYC).", "G₀W₀ of a doped supercell in our DFT code (96 atoms): 118 s on 16 vCPUs (AMD EPYC)."]}